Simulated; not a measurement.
{"formula": "FePd2Se2", "space_group": "Ibam", "property": "magnetic moments under pressure", "method": {"name": "r²SCAN, from cells of slightly less and more volume with the shape and atoms relaxed, at 0 K", "program": "dft", "known_error": "In our tests of r²SCAN on three strongly magnetic metals, the net moment's fall with pressure was within 12% of the measured one in two of them, but three times too small in YFe₂, and in 29 crystals whose d ln m/d ln V was 1 or more, another meta-GGA found no magnetic order in half, and typically differed by a factor of two in the rest."}, "notes": ["The remaining notes are on the crystal's structure and ground state.", "r²SCAN can give a metal moments that are too large, or that the real one lacks, and can choose the wrong order."], "caution": "The crystal's structure or ground state is in some doubt; see the notes after the results.", "structure": {"cell": {"a": 6.147, "b": 10.888, "c": 4.985}, "sites": [["Fe", "4a", 0, 0, 0.25], ["Pd", "8j", 0.1249, 0.3907, 0], ["Se", "8j", 0.2185, 0.1453, 0]], "relaxed_in": "r²SCAN", "starting_structure": "a calculated one from the Materials Project"}, "values": {"log_moment_slope_with_log_volume": 1.06, "hydrostatic_bulk_modulus_GPa": 91.4}, "ground_state": {"method": "r²SCAN", "program": "dft", "energy_above_hull_meV_per_atom": 90, "magnetic_order": "antiferromagnetic"}, "notes_on_the_results": {"notes": ["With 2% less and more volume (steps of 0.02 in ln V), and the shape and atoms relaxed, in the same magnetic order, the pressure changes by +1.94 and −1.71 GPa, which is a bulk modulus of 91.4 GPa. Each 1% of volume changes a by 0.37%, b by 0.48% and c by 0.15%.", "The integral of the spin density's size, which is 0.67 μB per atom, changes by −2.25% when squeezed and by +1.99% when stretched, so d ln m/d ln V is 1.06.", "The remaining notes are on the crystal's structure and ground state.", "In its magnetic order, a distortion strains the crystal by up to 0.5% and shifts atoms by up to 0.06 Å, which is averaged out in the structure that is given."]}, "run_times": {"this_property": ["r²SCAN relaxation in a fixed cell, 11 runs (20 atoms, 320 k-points, spin-polarised): from 92 s (3 steps) to 3.0 min (5 steps) on 16 vCPUs (AMD EPYC), summing to 24 min."]}}